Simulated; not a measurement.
{"formula": "BaAu2GeSe2S2", "space_group": "C2", "property": "Raman spectrum", "method": {"name": "harmonic modes at Γ, from force constants by displacements in r²SCAN+rVV10, and Born charges and Raman tensors by perturbation theory in r²SCAN, with Placzek's formula for a powder's areas at 532 nm and 300 K, off resonance", "program": "The DFT code, with our own scripts for the modes, their symmetries and their areas", "known_error": "In our tests on 40 insulators, half of 110 measured Raman lines were met within 1.4%, and nine in ten within 7%; the line of largest area was the one that is measured strongest in 8 of 10 crystals (whose spectra we took from memory), and no efficiency was set against a measured one."}, "notes": ["Strongest means of largest area. Widths aren't calculated, and a narrow line may stand taller.", "Only a few kinds of bond are examined in naming a mode's motion, so it may also stretch others.", "Stability away from Γ wasn't calculated.", "The values leave out spin–orbit coupling."], "caution": "Some of these results are doubtful; see the notes after them.", "structure": {"cell": {"a": 10.112, "b": 8.171, "c": 6.518, "beta": 129.05}, "sites": [["Ba", "2a", 0, 0, 0], ["Au", "2b", 0, 0.325, 0.5], ["Au", "2b", 0, 0.6818, 0.5], ["Ge", "2a", 0, 0.4899, 0], ["Se", "4c", 0.1812, 0.6623, 0.3743], ["S", "4c", 0.164, 0.3319, 0.96]], "relaxed_in": "r²SCAN+rVV10", "starting_structure": "a calculated one from the Open Quantum Materials Database"}, "values": {"lines_allowed_by_symmetry": 21, "strongest_line_cm-1": 235, "strongest_line_percent_of_area": 39, "strongest_line_efficiency_1e-9_per_cm_per_sr": 4500, "total_efficiency_1e-9_per_cm_per_sr": 12000, "lines": [{"frequency_cm-1": 29, "symmetry": "B", "area_percent_of_strongest": null, "kinetic_energy_and_motion": "Ba 61%, Au 21%"}, {"frequency_cm-1": 35, "symmetry": "B", "area_percent_of_strongest": null, "kinetic_energy_and_motion": "Ba 46%, Au 27%, Se 21%"}, {"frequency_cm-1": 49, "symmetry": "B", "area_percent_of_strongest": null, "kinetic_energy_and_motion": "Au 80%"}, {"frequency_cm-1": 63, "symmetry": "A", "area_percent_of_strongest": 3, "kinetic_energy_and_motion": "Au 47%, Ba 39%"}, {"frequency_cm-1": 71, "symmetry": "B", "area_percent_of_strongest": 17, "kinetic_energy_and_motion": "Au 86%"}, {"frequency_cm-1": 77, "symmetry": "B", "area_percent_of_strongest": 3, "kinetic_energy_and_motion": "Ge 34%, Se 24%, Au 17%"}, {"frequency_cm-1": 84, "symmetry": "A", "area_percent_of_strongest": 13, "kinetic_energy_and_motion": "Au 99%"}, {"frequency_cm-1": 106, "symmetry": "A", "area_percent_of_strongest": 3, "kinetic_energy_and_motion": "Ba 34%, Se 28%, Ge 26%"}, {"frequency_cm-1": 112, "symmetry": "B", "area_percent_of_strongest": 2, "kinetic_energy_and_motion": "Se 71%, Ba 26%"}, {"frequency_cm-1": 134, "symmetry": "A", "area_percent_of_strongest": 6, "kinetic_energy_and_motion": "Se 81%"}, {"frequency_cm-1": 136, "symmetry": "B", "area_percent_of_strongest": 4, "kinetic_energy_and_motion": "Ge 37%, S 27%, Se 20%"}, {"frequency_cm-1": 154, "symmetry": "B", "area_percent_of_strongest": 1, "kinetic_energy_and_motion": "S 79%"}, {"frequency_cm-1": 192, "symmetry": "A", "area_percent_of_strongest": 4, "kinetic_energy_and_motion": "S 84%"}, {"frequency_cm-1": 193, "symmetry": "A", "area_percent_of_strongest": 35, "kinetic_energy_and_motion": "Se 99%"}, {"frequency_cm-1": 227, "symmetry": "B", "area_percent_of_strongest": 9, "kinetic_energy_and_motion": "Se 61%, Au 36%"}, {"frequency_cm-1": 235, "symmetry": "A", "area_percent_of_strongest": 100, "kinetic_energy_and_motion": "Se 51%, Ge 29%, S 20%"}, {"frequency_cm-1": 268, "symmetry": "B", "area_percent_of_strongest": 4, "kinetic_energy_and_motion": "Ge 58%, Se 41%"}, {"frequency_cm-1": 300, "symmetry": "A", "area_percent_of_strongest": 16, "kinetic_energy_and_motion": "S 97%; stretches Au–S"}, {"frequency_cm-1": 313, "symmetry": "B", "area_percent_of_strongest": 7, "kinetic_energy_and_motion": "S 81%, Au 18%; stretches Au–S"}, {"frequency_cm-1": 356, "symmetry": "A", "area_percent_of_strongest": 25, "kinetic_energy_and_motion": "S 76%, Ge 23%; stretches Ge–S"}, {"frequency_cm-1": 365, "symmetry": "B", "area_percent_of_strongest": 5, "kinetic_energy_and_motion": "S 68%, Ge 32%; stretches Ge–S"}], "optical_modes_by_where_symmetry_allows_them": {"Raman and infrared": "9A + 12B"}, "mean_electronic_permittivity": 6.79}, "ground_state": {"method": "r²SCAN+rVV10", "program": "dft", "energy_above_hull_meV_per_atom": 30, "magnetic_order": "none"}, "notes_on_the_results": {"notes": ["Its lines under 50 cm⁻¹ aren't counted among the strongest, in the shares or in the efficiencies. They lie close to the laser's own line, and their areas go nearly as the inverse square of an unsure frequency. As calculated, and in percent of the strongest line above 50 cm⁻¹, those areas are 39 at 29, 17 at 35 and 88 at 49 cm⁻¹.", "In the vibration at 235 cm⁻¹, with the largest move of an atom taken as 0.1 Å, the first-order changes of length include +0.02 Å for Ge–S (2.24 Å long), +0.15 Å for Ge–Se (2.38 Å long), −0.07 to +0.03 Å for Ba–S (3.27 to 3.52 Å long, and changing most at 3.52) and −0.04 to 0.00 Å for Ba–Se (3.36 to 3.50 Å long, and changing most at 3.50).", "With a least direct gap of only 0.96 eV in r²SCAN+rVV10, the Raman strengths are rough, and in our test a gap of 1.2 eV gave ZnO the wrong strongest line. They grow fast as a gap narrows, so any error in the gap shows in them, and a laser of 2.33 eV that is near the real gap, or above it, gives other strengths, by resonance.", "Polar modes are given at their transverse frequencies, with only the Raman area that is scattered within about 15 cm⁻¹ of those. Their longitudinal and oblique waves scatter at other frequencies, up to 380 cm⁻¹, and are left out of the lines, the total and the shares.", "The remaining notes are on the crystal's structure and ground state.", "At its size, the gap in r²SCAN+rVV10 is typically 20 to 40% too narrow, by our tests, and can be under half the real one."]}, "run_times": {"this_property": ["r²SCAN+rVV10 finite-difference Γ-point phonons with their ground state, 2 runs (8 atoms): 4.0 min (108 k-points) and 11 min (448 k-points) on 16 vCPUs (Intel Xeon).", "r²SCAN DFPT permittivity and Born charges with their ground state (8 atoms, 108 k-points, further k-points of its own for the field's response): 73 s on 16 vCPUs (Intel Xeon).", "r²SCAN DFPT Raman tensors and χ⁽²⁾ with their ground state (8 atoms, 4×4×4 k-mesh, 7×7×7 k-mesh for the density and further k-points of its own for the field's response): 9.8 min on 16 vCPUs (Intel Xeon).", "Together these used 6.8 vCPU-hours."]}}